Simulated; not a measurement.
{"formula": "FeSe", "space_group": "P4/nmm", "property": "a calculation that gave no result", "of": {"calculation": "a search for hops in a learned potential", "settings": {"ion": "Se", "by": "vacancy"}}, "method": {"name": "a search for hops in a learned potential, for the crystal as relaxed in r²SCAN+rVV10", "program": "UPET 0.3.1, and the DFT code"}, "notes": ["The remaining notes are on the crystal's structure and ground state.", "In square sheets of Fe in tetrahedra, r²SCAN gives moments that are too large, and often a gap. Real crystals with such sheets are mostly metals, with smaller moments or, as in FeSe and LiFeAs, no magnetic order.", "r²SCAN+rVV10 can choose the wrong magnetic order, or give one to a crystal that really has none."], "caution": "The crystal's structure or ground state is in some doubt; see the notes after the results.", "structure": {"origin_choice": 2, "cell": {"a": 3.91, "c": 5.496}, "sites": [["Fe", "2a", 0.75, 0.25, 0], ["Se", "2c", 0.25, 0.25, 0.2609]], "relaxed_in": "r²SCAN+rVV10", "starting_structure": "a measured one from the Crystallography Open Database"}, "ground_state": {"method": "r²SCAN+rVV10", "program": "dft", "energy_above_hull_meV_per_atom": 0, "magnetic_order": "antiferromagnetic"}, "notes_on_the_results": {"notes": ["No barrier is given for Se by vacancies, since the search in the learned potential failed to reach the saddle of a hop that may decide the barrier. So DFT had no sound path to calculate. The search ran in the learned potential PET-OMat, in a supercell of 64 atoms that repeats every 11.1 Å, with the crystal's lattice held. The vacancy and its saddles were then relaxed again in a cell of 320 atoms (20.6 Å), whose energies are given. The potential has no notion of charge. Energies are counted from the vacancy's lowest form. The lowest hops are one of 3.91 Å along a, with its saddle at 1.72 eV; one of 3.81 Å along ⟨111⟩, at 1.81 eV. Of 5 candidate hops, 2 were followed to a saddle. As the potential relaxes them, without DFT, the hops that it followed to a saddle cross the crystal in the ab plane at 1.72 eV, which is at best an upper limit. That figure doesn't count as a value. Halfway along, and roughly relaxed by the potential in the smaller cell, one hop whose saddle wasn't reached lies at 1.86 eV. The search broke down there, so that is no result. Every barrier, place, length and energy here, but the perfect crystal's, comes from structures that the learned potential relaxed and DFT didn't. Fixed settings of the search for hops, unless a run says otherwise: BFGS relaxes the defect's forms to 0.015 eV/Å or for 150 steps, whichever comes first. Each hop is first relaxed halfway along, in up to 5 of the roomiest ways past the atoms in between. Only hops that may bear on a barrier, and a few more, get a band, by one of those ways. Another way gets one only if its middle lies below that band's top, so a lower way can be missed. A band starts with 5 to 9 images between its ends, and has springs of 1 eV/Å² and the improved tangent. FIRE moves it to 0.3 eV/Å or for 25 steps, and then, with its top image climbing and looser limits for the others, to 0.04 eV/Å or for 80 steps. A band that passes a resting place is split there. A top image that hasn't settled is then moved on its own, by BFGS. A hop is given up if its ends relax to other places, if over 0.12 eV/Å is left on its top image, or if an atom jumps over 2.2 Å between images. In a larger cell BFGS relaxes each form and saddle to 0.01 eV/Å or for 110 steps, with a saddle kept from moving along its unstable mode, or along its band if none is found. It counts as lost there if its fastest atom's distance to one of its 4 nearest neighbours changes by over 0.3 Å. Any band still running 120 minutes into the search is stopped, and so is any relaxation at 180 minutes. Fixed settings of the denser bands in PET-OMat: up to 12 hops that still have no saddle, and may decide the easiest path or the barrier that was asked for, get such bands from two starts, and keep the lower. Those have 7 to 35 images between their ends, whatever number the run has set, and springs of 5 eV/Å². FIRE moves them whole for up to 250 steps, and only then do their top images climb, by BFGS. They are given up 220 minutes into the search, and in this potential the search's other two limits on time are 180 minutes longer than usual. Within one search, any second potential only recalculates the energies, with no atom moved, and its figures aren't given here.", "The remaining notes are on the crystal's structure and ground state.", "Its volume ends 7% larger than in the measured structure from which it began, which is beyond the usual error.", "Only estimates put some other structures of this formula higher, so one may still be lower. They rest partly on a stored DFT result in the DFT code's r²SCAN, shifted by a fit to the scale of the DFT code's r²SCAN+rVV10, and partly on structures that a learned potential relaxed, and DFT didn't.", "In its magnetic order, a distortion strains the crystal by up to 2.6%, which is averaged out in the structure that is given."]}, "run_times": {"this_calculation": ["The learned potential PET-OMat, relaxations and nudged elastic bands for a vacancy's hops, then single points of the smaller cell in MACE-MPA-0 (63 atoms, at least 2 paths, minima and saddles relaxed again with 319 atoms): 6.9 min on 16 vCPUs (AMD EPYC)."]}}